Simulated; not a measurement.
{"formula": "La2MnNi3Sb4", "space_group": "P-4m2", "property": "Mössbauer parameters", "of": {"nucleus": "121Sb"}, "method": {"name": "r²SCAN", "program": "dft", "known_error": "In our tests its isomer shifts missed 16 measured ones by 0.5 mm/s on average, and its quadrupole couplings missed 83 measured ones of various elements, three of them Sb's, by 10% in the median."}, "notes": ["The parameters are for atoms at rest. Velocities are for the γ ray of 37.13 keV. The coupling is eQVzz, for the ground level's tabulated quadrupole moment Q of −543 mb (Stone, IAEA, INDC(NDS)-0833, 2021). A site's number counts its element's sites in the structure's order.", "The hyperfine field rests on the calculated magnetic order, leaves out its orbital and dipolar parts, and isn't given as a value. At Sb in Pd₂MnSb it was 15% too large (Phys. Rev. C 13, OSTI 7362589).", "The isomer shift is against InSb, from the density at the nucleus by a straight line that is fitted to the measured shifts of 16 sites. In our tests that line put InSb itself at +0.47 mm/s, and not at zero. How well it ranks similar crystals hasn't been tested.", "Spin–orbit coupling is left out, which can move the gradients at and beside Sb. In our tests it moved some heavy elements' by next to nothing, and Bi's in Bi₂Se₃ by over half.", "The gradients are those of the magnetic state, whose order, uneven filling of the orbitals or slight distortion can give a site a gradient or an asymmetry that the structure's symmetry forbids.", "The remaining notes are on the crystal's structure and ground state.", "r²SCAN can give a metal moments that are too large, or that the real one lacks, and can choose the wrong order."], "values": {"sites": {"Sb1": {"isomer_shift_mm_per_s": 0.56, "quadrupole_coupling_mm_per_s": 8.21, "Vzz_1e21_V_per_m2": -18.7, "asymmetry": 0, "Vzz_axis": "along c", "contact_hyperfine_field_T": null}, "Sb2": {"isomer_shift_mm_per_s": 0.39, "quadrupole_coupling_mm_per_s": 9.3, "Vzz_1e21_V_per_m2": -21.2, "asymmetry": 0, "Vzz_axis": "along c", "contact_hyperfine_field_T": null}, "Sb3": {"isomer_shift_mm_per_s": 2.22, "quadrupole_coupling_mm_per_s": 2.22, "Vzz_1e21_V_per_m2": -5.06, "asymmetry": 0.17, "Vzz_axis": "at right angles to c", "contact_hyperfine_field_T": null}}, "mean_isomer_shift_mm_per_s": 1.35}, "structure": {"cell": {"a": 4.517, "c": 10.313}, "sites": [["La", "2g", 0, 0.5, 0.2523], ["Mn", "1a", 0, 0, 0], ["Ni", "1b", 0.5, 0.5, 0], ["Ni", "2g", 0, 0.5, 0.6152], ["Sb", "1c", 0.5, 0.5, 0.5], ["Sb", "1d", 0, 0, 0.5], ["Sb", "2g", 0, 0.5, 0.862]], "relaxed_in": "r²SCAN", "starting_structure": "a calculated one from the Alexandria database"}, "ground_state": {"method": "r²SCAN", "program": "dft", "energy_above_hull_meV_per_atom": 80, "magnetic_order": "antiferromagnetic"}, "notes_on_the_results": {"notes": ["At Sb1 the calculation gives a contact hyperfine field of zero.", "At Sb2 the calculation gives a contact hyperfine field of zero.", "At Sb3 the calculation gives a contact hyperfine field of zero.", "By Löwdin's projections, Sb1's valence shell holds 1.61 s and 3.53 p electrons, of which the p orbital along the axis of Vzz holds 1.32 electrons, and the two across it 1.11 each on average; Sb2's valence shell holds 1.62 s and 3.52 p electrons, of which the p orbital along the axis of Vzz holds 1.32 electrons, and the two across it 1.10 each on average; Sb3's valence shell holds 1.56 s and 3.95 p electrons, of which the p orbital along the axis of Vzz holds 1.33 electrons, and the two across it 1.31 each on average. These counts move charge from anions to cations, so they compare only between sites with like neighbours, and to about 0.03 electron. In our tests such counts followed large changes of a gradient, but not always those of about 10%. In a few test crystals an s electron was worth about −19 mm/s of shift, and a p electron +1."]}, "run_times": {"this_property": ["r²SCAN single point with electric field gradients, 2 runs (20 atoms, spin-polarised): 60 s (243 k-points) and 85 s (512 k-points) on 16 vCPUs (AMD EPYC).", "r²SCAN single point (20 atoms, 256 k-points, spin-polarised): 74 s on 16 vCPUs (AMD EPYC).", "Together these used 58 vCPU-minutes."]}}